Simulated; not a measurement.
{"formula": "CaBiO(CO3)F", "space_group": "Pcca", "property": "point defect", "of": {"defect": "Pb on Bi's site"}, "method": {"name": "r²SCAN supercell at one k-point, searched from several starting structures in PBEsol, corrected for its size, and set against HSE06's band edges", "program": "VASP 6.6.1, with our DFT code for the band edges and the permittivity, and pydefect 0.10.1 for the correction", "known_error": "Twenty-four acceptors' levels were 0.26 eV from measured ones on average, and mostly too deep; formation energies were 0.5 eV off for Schottky and Frenkel pairs, nearly all in halides, and a like calculation of neutral oxygen vacancies was 0.8 eV off."}, "notes": ["The band edges are HSE06's, by our DFT code, 4.0 eV apart. Aligned by the mean electrostatic potential, HSE06's valence-band top lies 0.87 eV below r²SCAN's, and its conduction-band bottom 0.23 eV above r²SCAN's, whose gap is 2.94 eV with the supercell's settings. These values leave out spin–orbit coupling, which narrows the ground state's gap by 0.42 eV. Unless it is said below, a deep level stays put while those edges move, so its depth changes by that edge's shift.", "Only the nearest neighbours are listed, so longer bonds may be left out.", "The remaining notes are on the crystal's structure and ground state.", "With spin–orbit coupling a gap in r²SCAN is usually too narrow, so it needn't be nearer the real one than the gap without."], "caution": "Some of these results are doubtful; see the notes after them.", "values": {"stable_charges": null, "transition_levels": null, "formation_energy_with_fermi_level_at_valence_band_top_eV": null, "formation_energy_with_fermi_level_in_mid_gap_eV": null}, "structure": {"cell": {"a": 5.354, "b": 13.591, "c": 5.359}, "sites": [["Ca", "4c", 0, 0.4006, 0.25], ["Bi", "4c", 0, 0.0945, 0.25], ["C", "4c", 0, 0.7439, 0.25], ["O", "4c", 0, 0.8406, 0.25], ["O", "4d", 0.25, 0, 0.0027], ["O", "8f", 0.1482, 0.3007, 0.8973], ["F", "4e", 0.25, 0.5, 0.0125]], "relaxed_in": "r²SCAN", "starting_structure": "a measured one from the Crystallography Open Database"}, "ground_state": {"method": "r²SCAN", "program": "our DFT code", "energy_above_hull_meV_per_atom": 0, "magnetic_order": "none"}, "notes_on_the_results": {"notes": ["The perfect crystal gains by a distortion that a defect or a carrier set off in another calculation, so it is probably unstable at 0 K, and these numbers are for the undistorted form.", "Charges from +1 to −1 were calculated, in a supercell of 128 atoms whose images lie 10.7 Å apart. There, at one mean-value k-point, away from Γ, VASP relaxed seven defect structures with PBEsol, and then, with r²SCAN, the best at each charge that the defect held. A relaxation stops, often at its first step in the second functional, once it is predicted to gain under 4 meV more in the first or 8 meV in the second, and that gain is counted. One that runs out of steps may have up to 50 meV left. The size correction (after Kumagai and Oba) uses a static permittivity taken as 11 to over 200 by axis. In our DFT code's perturbation theory with r²SCAN a polar vibration is imaginary, at 50i cm⁻¹, so the crystal has no static permittivity of its own, and that vibration is taken as real and very soft.", "The defect's levels aren't settled, since at a charge of +1 a run didn't finish or didn't settle.", "The study goes on without counting those runs of the defect, so none of the numbers below is settled. That leaves no calculated state at a charge of +1, though one there may be stable. It may lie far lower, so any formation energy below may be far too high, and any charge beyond those that were calculated is a guess. As the Fermi level rises through the gap, the defect's charge goes from 0 to −1. (0/−1) lies 0.95 eV above the valence-band top and 3.09 eV below the conduction-band bottom: its hole traps itself on a pair of O that were 2.25 Å apart. That comes from the closed shell's own orbital, counted from the band edge, which avoids the self-interaction that spreads such a carrier. This level moves with that edge, so HSE06's shift is no part of its depth.", "At a charge of −1, it has 8 O at 2.44 to 2.95 Å, where Bi had 8 O at 2.28 to 2.82 Å. At a charge of 0 the defect has the trapped hole. It is shared by two O, which close from 2.25 to 2.11 Å and hold 44% and 42% of its orbital.", "Formation energy, not settled: −0.15 eV with the Fermi level in mid-gap (0.92 eV at the valence-band top and −2.16 eV at the conduction-band bottom), under the conditions of growth that favour the defect most, with chemical potentials, counted from the elements at 0 K, of −1.40 eV for Pb and −1.65 eV for Bi, in equilibrium with O₂ gas at 1000 K and 1 bar, solid CaF₂ from the Materials Project, solid CaCO₃ from the Materials Project and solid Pb₂O(CO₃) from the Materials Project. Where the energy is below zero, the defect would form until it had moved the Fermi level.", "At a charge of 0 the defect can capture an electron from the conduction-band bottom, which frees 3.09 eV. Its luminescence isn't settled, since its levels aren't, so these numbers are only for information. The atoms then move, by 3.8 amu^½ Å in mass-weighted distance, and give 1.27 eV to phonons, so the emission peaks at 1.81 eV. Of that relaxation, 0.43 eV is the correction for the cell's size, mostly for the ions' polarisation beyond it. The motion and its forces are only those within the cell. By the forces that set off that motion, the phonons' mean energy is 90 meV, and so the Huang–Rhys factor is 14. That makes the band 0.80 eV wide at half its height in the cold, and 0.82 eV at 300 K. The two states' parabolas cross 0.64 eV up, which is the classical barrier to capture without light. Any error in HSE06's gap passes into these energies.", "At a charge of +1 at least one starting structure didn't settle, or rearranged the whole cell, and is left out. Spin–orbit coupling is left out, and could move a level in the 6p shell of Pb by half an eV or more, though hardly one in its 6s shell.", "The remaining notes are on the crystal's structure and ground state.", "Without spin–orbit coupling, a wide gap in r²SCAN of an oxide of Bi is typically within about 10% of the measured edge of absorption."]}, "run_times": {"this_property": ["Our DFT code, r²SCAN single point (32 atoms, 36 k-points): 18 s on 4 vCPUs (AMD EPYC).", "Our DFT code, r²SCAN single point (32 atoms, 100 k-points): 11 s on 16 vCPUs (AMD EPYC).", "Our DFT code, HSE06 single point with band energies (32 atoms, 36 k-points, bands at 1 k-point): 4.5 min on 16 vCPUs (AMD EPYC).", "Our DFT code, r²SCAN single point with band energies (32 atoms, 64 k-points, bands at 4 k-points): 11 s on 16 vCPUs (AMD EPYC).", "Our DFT code, r²SCAN DFPT Γ-point phonons, permittivity and Born charges with their ground state (32 atoms, 36 k-points, further k-points of its own for the field's response): 2.8 min on 16 vCPUs (AMD EPYC).", "pydefect, finite-size charge corrections, 11 runs: 3 to 8 s each on 4 vCPUs (AMD EPYC), summing to 61 s.", "Its runs, timed or not, include those on the perfect crystal, and any on an element, but not those behind its hull of competing phases."]}}